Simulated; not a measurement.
{"formula": "C15H18F2O4", "space_group": "P2_1", "property": "orbital make-up of the electronic states", "method": {"name": "r²SCAN+rVV10, with Löwdin's projections of the states", "program": "our DFT code", "known_error": "In our tests on 61 crystals, our DFT code and VASP agreed within 0.05 eV on a centre and 1 point on a share nine times in ten, but another choice of orbitals often changes a share by 10 to 60% of itself, and typically moves a centre by 0.1 eV, or by 0.3 for an early metal's d and 0.7 for a metal's p."}, "notes": ["Our DFT code projects the states on free atoms' orbitals, made orthogonal by Löwdin's method, and our own script averages over energy, so counts and shares are approximate.", "A shell's centre is the mean energy of the middle 80% of its filled states, over all its element's atoms, and its marks are the means around their 10% and 90% points. Its count includes its share of the bonds, so a formally empty shell has one too.", "What a shell has below the lowest energy that is counted, as in the 2s bands of N, O and F, is left out, so its count can be short.", "Energies are from the valence-band top, and states are counted down to −12 eV. A shell may have gaps between its marks, so its centre is a mean and needn't be a level. Weight in a distant band can pull a mark far out, and the centre too.", "The shares of the highest filled and the lowest empty state are means over any states that are degenerate with them. Those within 0.3 eV can differ, since a flatter band nearby can outweigh that state.", "The rest of the states lies in shells that aren't named, such as most elements' outer s, or in no orbital, as between the atoms.", "The remaining notes are on the crystal's structure and ground state.", "In a crystal of molecules, the gap in r²SCAN+rVV10 was typically 35 to 45% narrower than by G₀W₀ in our tests."], "structure": {"cell": {"a": 10.237, "b": 6.523, "c": 10.789, "beta": 112.77}, "sites": [["C", "2a", 0.0197, 0, 0.338], ["C", "2a", 0.0873, 0.8143, 0.425], ["C", "2a", 0.1018, 0.77, 0.0042], ["C", "2a", 0.1185, 0.1849, 0.3838], ["C", "2a", 0.1929, 0.0007, 0.8688], ["C", "2a", 0.1997, 0.813, 0.9337], ["C", "2a", 0.2402, 0.7816, 0.4412], ["C", "2a", 0.2587, 0.8886, 0.2165], ["C", "2a", 0.2659, 0.7155, 0.316], ["C", "2a", 0.2733, 0.1367, 0.4131], ["C", "2a", 0.2859, 0.0429, 0.8066], ["C", "2a", 0.302, 0.6701, 0.9365], ["C", "2a", 0.308, 0.094, 0.2882], ["C", "2a", 0.3877, 0.8987, 0.8093], ["C", "2a", 0.3958, 0.7126, 0.8747], ["H", "2a", -0.004, 0.9665, 0.2325], ["H", "2a", -0.0093, 0.7893, 0.9382], ["H", "2a", 0.0257, 0.6748, 0.3853], ["H", "2a", 0.0813, 0.5374, 0.6547], ["H", "2a", 0.0824, 0.3106, 0.3115], ["H", "2a", 0.0907, 0.838, 0.5266], ["H", "2a", 0.1205, 0.2418, 0.4798], ["H", "2a", 0.1152, 0.1142, 0.8692], ["H", "2a", 0.1154, 0.6113, 0.0407], ["H", "2a", 0.1866, 0.6001, 0.2609], ["H", "2a", 0.2804, 0.1885, 0.7559], ["H", "2a", 0.2877, 0.6637, 0.5172], ["H", "2a", 0.309, 0.5251, 0.9883], ["H", "2a", 0.3363, 0.8505, 0.173], ["H", "2a", 0.4034, 0.5017, 0.4029], ["H", "2a", 0.4499, 0.2473, 0.5433], ["H", "2a", 0.4597, 0.9329, 0.7605], ["H", "2a", 0.4757, 0.6008, 0.8786], ["O", "2a", 0.1232, 0.9098, 0.1136], ["O", "2a", 0.3214, 0.9628, 0.4971], ["O", "2a", 0.3549, 0.3013, 0.4843], ["O", "2a", 0.4038, 0.6298, 0.355], ["F", "2a", 0.2616, 0.2525, 0.1987], ["F", "2a", 0.4533, 0.0946, 0.3324]], "relaxed_in": "r²SCAN+rVV10", "starting_structure": "a measured one from the Crystallography Open Database"}, "values": {"filled_shells": {"C 2p": {"electrons_per_atom": 2.8, "centre_eV": -4.67, "lower_mark_eV": -9.3, "upper_mark_eV": -0.9}, "H 1s": {"electrons_per_atom": 0.7, "centre_eV": -5.09, "lower_mark_eV": -10.0, "upper_mark_eV": -1.9}, "O 2p": {"electrons_per_atom": 4.6, "centre_eV": -3.74, "lower_mark_eV": -8.6, "upper_mark_eV": -0.6}, "F 2p": {"electrons_per_atom": 5.3, "centre_eV": -5.44, "lower_mark_eV": -8.9, "upper_mark_eV": -3.3}}, "shares_within_0.3_eV_of_the_valence_band_top_percent": {"C 2p": 65, "O 2p": 28, "H 1s": 4, "F 2p": 1, "the rest": 2}, "shares_within_0.3_eV_of_the_conduction_band_bottom_percent": {"C 2p": 87, "H 1s": 3, "O 2p": 2, "the rest": 8}, "shares_of_the_highest_filled_state_percent": {"O 2p": 46, "C 2p": 43, "H 1s": 5, "F 2p": 3, "the rest": 3}, "shares_of_the_lowest_empty_state_percent": {"C 2p": 85, "H 1s": 4, "O 2p": 2, "the rest": 9}}, "ground_state": {"method": "r²SCAN+rVV10", "program": "our DFT code", "energy_above_hull_meV_per_atom": 209, "magnetic_order": "none"}, "notes_on_the_results": {"notes": ["The remaining notes are on the crystal's structure and ground state.", "Its volume ends 5% smaller than in the measured structure from which it began. The calculation leaves out thermal and zero-point expansion."]}, "run_times": {"this_property": ["Our DFT code, r²SCAN+rVV10 single point with density of states (78 atoms, 36 k-points, 324-point k-mesh for the density of states): 6.1 min on 16 vCPUs (Intel Xeon)."]}}